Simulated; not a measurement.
{"formula": "Cs2NaScH6", "space_group": "Fm-3m", "property": "electric field gradients and quadrupole couplings", "method": {"name": "r²SCAN", "program": "dft", "known_error": "In our tests on 74 crystals, 83 quadrupole couplings of various elements lay typically 10% from the measured ones, and within 25% four times in five, though small ones can be far off."}, "notes": ["The gradients are for atoms at rest. Vzz is the tensor's principal value of largest size. A coupling is the size of eQVzz/h, for the isotope's tabulated quadrupole moment Q (Stone, IAEA, INDC(NDS)-0833, 2021).", "Our tests had no ²H.", "The remaining notes are on the crystal's structure and ground state.", "The gap in r²SCAN is typically 20 to 30% too narrow, by our tests."], "values": {"sites": {"Cs": {"Vzz_1e21_V_per_m2": 0.0}, "Na": {"Vzz_1e21_V_per_m2": 0.0}, "Sc": {"Vzz_1e21_V_per_m2": 0.0}, "H": {"Vzz_1e21_V_per_m2": 0.41, "asymmetry": 0.0, "Vzz_axis": "along ⟨100⟩ (towards a neighbouring Sc)", "isotope": "2H", "quadrupole_coupling_size_MHz": 0.028, "highest_NQR_line_MHz": 0.021}}}, "structure": {"cell": {"a": 9.003}, "sites": [["Cs", "8c", 0.25, 0.25, 0.25], ["Na", "4a", 0, 0, 0], ["Sc", "4b", 0.5, 0.5, 0.5], ["H", "24e", 0.2756, 0, 0]], "relaxed_in": "r²SCAN", "starting_structure": "a calculated one from the Open Quantum Materials Database"}, "ground_state": {"method": "r²SCAN", "program": "dft", "energy_above_hull_meV_per_atom": 21, "magnetic_order": "none"}, "notes_on_the_results": {"notes": ["Among the atoms of H, Vzz lies along 3 different directions."]}, "run_times": {"this_property": ["r²SCAN single point with electric field gradients (10 atoms, 6×6×6 k-mesh): 6 s on 4 vCPUs (Intel Xeon)."]}}